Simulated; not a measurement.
{"formula": "Na2NiO2", "space_group": "Cmc2_1", "property": "spontaneous polarisation and its reversal", "method": {"name": "r²SCAN+U (U = 2.4 eV on Ni), by the Berry phase along a path from a relaxed non-polar structure, at 0 K", "program": "The DFT code, with our own scripts for that structure, the path, the branch and the barrier", "known_error": "In our tests on 22 ferroelectric phases, the polarisation at 0 K was typically 28% from the one measured at finite temperature and usually too high, by half or more in all five with barriers under 5 meV per atom. At worst it was 6.6 times the measured one in SrBi₂Ta₂O₉ and 3.5 times in Sn₂P₂S₆, or 1.9 and 2.3 times other published values, which we took up only after seeing those misses. No measurement tests the barrier or the field."}, "notes": ["The polarisation is the change from the reference, a non-polar structure halfway to the reversed crystal, on the one branch that the Berry phase follows over 7 points of a path from there to the crystal, which are interpolated and not relaxed. It is the charge that this route carries, and one that moves other atoms, or turns whole molecules, can give another size or the opposite sign.", "The reference was relaxed with its symmetry held, and is given with its own axes, origin and order of sites.", "The reference is the top of the path. Another route could be easier.", "The ideal field comes from the path's steepest slope of the energy against the polarisation, with the whole crystal turning over at once. Real crystals switch at far lower fields, by moving the walls between domains, if they don't break down first.", "Of four far references that were found, DFT was given only the one that a learned potential, PET-OMat, chose after relaxing each itself. No value here is the potential's.", "References were sought only in the crystal's primitive cell. An antipolar order that needs a larger cell wasn't tried, and could lie far lower, even below the crystal.", "The remaining notes are on the crystal's structure and ground state.", "In a compound of low-spin Fe, Co or Ni without moments, the gap in r²SCAN+U can be too wide as well as too narrow."], "caution": "Some of these results are doubtful; see the notes after them.", "values": {"spontaneous_polarisation_μC_per_cm2": 6.0, "switching_barrier_upper_bound_meV_per_atom": 2.4, "polar_well_depth_upper_bound_meV_per_atom": 2.4, "ideal_switching_field_upper_bound_MV_per_cm": 8.8, "its_components_along_the_axes_μC_per_cm2": {"c": -6.0}, "quanta_between_branches_μC_per_cm2": {"c": 114}, "shifts_along_the_polarisation_Å": {"Na1": 0.08, "Na2": 0.09, "Ni": 0.03, "O1": 0.03, "O2": -0.03}, "reference_band_gap_eV": 2.29, "reference_energy_above_the_crystal_meV_per_atom": 2.4, "reference_structure": {"space_group": "P2_1/c", "cell": {"a": 2.815, "b": 8.22, "c": 5.24, "beta": 105.96}, "sites": [["Na", "4e", 0.2724, 0.16, 0.5446], ["Ni", "2a", 0, 0, 0], ["O", "4e", 0.3945, 0.5882, 0.2961]]}}, "structure": {"cell": {"a": 2.811, "b": 10.034, "c": 8.233}, "sites": [["Na", "4a", 0, 0.1041, 0], ["Na", "4a", 0, 0.3501, 0.1781], ["Ni", "4a", 0, 0.3785, 0.8459], ["O", "4a", 0, 0.0199, 0.2578], ["O", "4a", 0, 0.2212, 0.4406]], "relaxed_in": "r²SCAN+U (U = 2.4 eV on Ni)", "starting_structure": "a measured one from the Crystallography Open Database"}, "ground_state": {"method": "r²SCAN+U", "program": "dft", "energy_above_hull_meV_per_atom": 0, "magnetic_order": "none"}, "notes_on_the_results": {"notes": ["The shifts of the crystal's sites run from the reference to the crystal, and are measured from the mean of the O atoms. The largest shift in any direction is 0.36 Å, of Na.", "The path has a gap at every point that was calculated.", "The search went on to far references, which take a large shear, or a shift of over 1.2 Å for some atom or 0.56 Å as a root mean square. Their paths' values are printed only for comparison, since a real crystal may well not switch by so long a route.", "A far one, in space group Cmcm, lies 53.7 meV per atom above the crystal. Its unrelaxed path's barrier is 75.1 meV per atom, and it carries 6.0 μC/cm²."]}, "run_times": {"this_property": ["r²SCAN+U relaxation, 3 runs (10 atoms): from 13 s (80 k-points, 2 steps) to 32 s (96 k-points, 10 steps) on 4 vCPUs (Intel Xeon), summing to 69 s.", "r²SCAN+U single point, 2 runs (10 atoms): 17 s (320 k-points) and 26 s (336 k-points) on 4 vCPUs (Intel Xeon).", "r²SCAN+U single point with band energies (10 atoms, 336 k-points, bands at 177 k-points): 12 s on 16 vCPUs (Intel Xeon).", "r²SCAN+U single point with band energies, 5 runs (10 atoms): from 19 s (320 k-points, bands at 53 k-points) to 31 s (320 k-points, bands at 120 k-points) on 4 vCPUs (Intel Xeon), summing to 2.1 min.", "r²SCAN+U single point with Berry-phase polarisation, 15 runs (10 atoms): from 11 s to 22 s (both of those: 576 k-points) on 16 vCPUs, summing to 4.2 min.", "r²SCAN+U single point with Berry-phase polarisation, 3 runs (10 atoms): from 32 s to 45 s (both of those: 720 k-points) on 4 vCPUs (Intel Xeon), summing to 1.9 min.", "The learned potential PET-OMat, screening of polarisation-switching paths (10 atoms, 4 paths): 31 s on 4 vCPUs (AMD EPYC).", "Together these used 96 vCPU-minutes."]}}